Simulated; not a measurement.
{"formula": "Ca2Zn5Ga3", "space_group": "Ibam", "property": "plasma frequency and Fermi velocity", "method": {"name": "r²SCAN", "program": "The DFT code and BoltzTraP2 26.3.1", "known_error": "In our tests on 28 metals, its plasma frequencies missed the measured ones by 13% in the median and were mostly too high, most of all in the magnets Fe and FeSn, at 1.7 and 2.6 times the measured."}, "notes": ["BoltzTraP2 interpolated the bands from 5067 irreducible k-points. The sums over the Fermi surface are at 300 K, without spin–orbit coupling. The plasma frequency is Drude's, unscreened. All electrons are taken to have one mean free path λ, which isn't calculated. Correlations that make electrons heavier are left out."], "values": {"plasma_frequency_eV": 5.41, "rms_fermi_velocity_1e5_m_per_s": 7.75, "resistivity_times_mean_free_path_1e-16_ohm_m2": 13.7, "lowest_plasma_frequency_eV": 5.16, "highest_plasma_frequency_eV": 5.87, "resistivity_times_mean_free_path_along_best_axis_1e-16_ohm_m2": 12.5, "resistivity_times_mean_free_path_along_worst_axis_1e-16_ohm_m2": 14.7}, "structure": {"cell": {"a": 10.743, "b": 11.778, "c": 5.907}, "sites": [["Ca", "8j", 0.2501, 0.3757, 0], ["Zn", "4a", 0, 0, 0.25], ["Zn", "8g", 0, 0.2504, 0.25], ["Zn", "8j", 0.1353, 0.6253, 0], ["Ga", "4b", 0.5, 0, 0.25], ["Ga", "8j", 0.1355, 0.1268, 0]], "relaxed_in": "r²SCAN", "starting_structure": "a calculated one from the Alexandria database"}, "ground_state": {"method": "r²SCAN", "program": "dft", "energy_above_hull_meV_per_atom": 18, "magnetic_order": "none"}, "notes_on_the_results": {"notes": ["The plasma frequency is 5.87 eV along a, 5.18 along b and 5.16 along c, with a root mean square of 5.41. On their own k-mesh, these sums have 0.35 states per eV and atom at the Fermi level.", "The resistivity times λ is 12.5 × 10⁻¹⁶ Ω m² along a, 14.1 along c and 14.7 along b, with a harmonic mean of 13.7."]}, "run_times": {"this_property": ["r²SCAN single point with band energies, 14 runs (20 atoms, 144 k-points): from 16 s (bands at 51 k-points) to 2.8 min (bands at 1,689 k-points) on 16 vCPUs, summing to 19 min.", "BoltzTraP2, band interpolation and Boltzmann transport, 5 runs (20 atoms, 9 bands): from 4 s (51 irreducible k-points) to 21 s (1,840 irreducible k-points) on 4 vCPUs, summing to 49 s.", "BoltzTraP2, band interpolation and Boltzmann transport (20 atoms, 9 bands, 5,067 irreducible k-points): 97 s on 32 vCPUs (AMD EPYC).", "Together these used 5.9 vCPU-hours."]}}